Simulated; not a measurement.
{"formula": "Cs2Cu2ThTe4", "space_group": "C2/m", "property": "spin–orbit splittings at the band edges", "method": {"name": "r²SCAN with spin–orbit coupling", "program": "dft", "known_error": "In our tests on 11 semiconductors with no atom heavier than tellurium, r²SCAN's split-off energies were typically 5% under the measured ones (in Carrier and Wei, arXiv:cond-mat/0403409), while its gaps are usually too narrow, and its spin splittings have had only one test against measurement (Sakano et al., arXiv:1205.3005)."}, "notes": ["The bands, and so the gap, were made self-consistent with spin–orbit coupling, with no atom moved.", "The crystal has an inversion, which with time reversal keeps every level twofold, so no band's spins are split.", "The remaining notes are on the crystal's structure and ground state.", "r²SCAN+rVV10 puts Cu's and Ag's filled d levels too high, so such a compound's gap is typically 0.6 to 1.1 eV too narrow, and can close."], "caution": "Some of these results are doubtful; see the notes after them.", "structure": {"cell": {"a": 16.203, "b": 4.451, "c": 8.845, "beta": 108.01}, "sites": [["Cs", "4i", 0.1412, 0, 0.5616], ["Cu", "4i", 0.3292, 0, 0.0162], ["Th", "2a", 0, 0, 0], ["Te", "4i", 0.2, 0, 0.1557], ["Te", "4i", 0.4802, 0, 0.237]], "relaxed_in": "r²SCAN+rVV10", "starting_structure": "a calculated one from the Alexandria database"}, "values": {"r²SCAN_gap_without_the_coupling_eV": 0.67, "r²SCAN_gap_with_the_coupling_eV": 0.61, "valence_top_at": "Γ", "conduction_bottom_at": "Γ", "valence_spin_splitting_meV": 0, "valence_spin_splitting_coefficient_α_eV_Å": 0, "conduction_spin_splitting_meV": 0, "conduction_spin_splitting_coefficient_α_eV_Å": 0}, "ground_state": {"method": "r²SCAN+rVV10", "program": "dft", "energy_above_hull_meV_per_atom": 0, "magnetic_order": "none"}, "notes_on_the_results": {"notes": ["Without the coupling, the valence edge at Γ has three levels within 543 meV. With it, the second pair of levels there lies 275 meV lower than the first, and the third 664 meV lower. The closest fit to one threefold level has a split-off energy of 332 meV. That doesn't count as a value, since levels so far apart may be unrelated, and fit by chance.", "Without the coupling, the conduction edge isn't a threefold level that lies clear of the other bands, so it gets no split-off energy."]}, "run_times": {"this_property": ["r²SCAN single point, 2 runs (9 atoms): 13 s (36 k-points) and 31 s (135 k-points) on 4 vCPUs (Intel Xeon).", "r²SCAN single point with band energies (9 atoms, 80 k-points, bands at 141 k-points): 17 s on 16 vCPUs (AMD EPYC).", "r²SCAN single point with band energies (9 atoms, 80 k-points, bands at 22 k-points): 30 s on 4 vCPUs (Intel Xeon).", "r²SCAN+SOC single point with band energies (9 atoms, 60 k-points, with a search for the band edges over many further k-points): 11 s on 16 vCPUs (AMD EPYC).", "Together these used 12 vCPU-minutes."]}}